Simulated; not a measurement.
{"formula": "La8SnBi5", "space_group": "I-4", "property": "Mössbauer parameters", "of": {"nucleus": "119Sn"}, "method": {"name": "r²SCAN+rVV10", "program": "dft", "known_error": "These runs use the DFT code's usual PAW data, as the ground state did."}, "notes": ["The parameters are for atoms at rest. Velocities are for the γ ray of 23.87 keV. The splitting has the sign of eQVzz, for the excited level's tabulated quadrupole moment Q of −132 mb (Stone, IAEA, INDC(NDS)-0833, 2021).", "The hyperfine field rests on the calculated magnetic order, leaves out its orbital and dipolar parts, and isn't given as a value. At Sb in Pd₂MnSb it was 15% too large (Phys. Rev. C 13, OSTI 7362589).", "The isomer shift is against CaSnO₃ or SnO₂, from the density at the nucleus by a straight line that is fitted to the measured shifts of 27 sites. How well it ranks similar crystals hasn't been tested.", "Spin–orbit coupling is left out, which can move the gradients at and beside Sn and Bi. In our tests it moved some heavy elements' by next to nothing, and Bi's in Bi₂Se₃ by over half.", "The gradients are those of the magnetic state, whose order, uneven filling of the orbitals or slight distortion can give a site a gradient or an asymmetry that the structure's symmetry forbids."], "caution": "The crystal's structure or ground state is in some doubt; see the notes after the results.", "values": {"sites": {"Sn": {"isomer_shift_mm_per_s": 1.89, "quadrupole_splitting_mm_per_s": -0.41, "Vzz_1e21_V_per_m2": 4.93, "asymmetry": 0, "Vzz_axis": "along c", "contact_hyperfine_field_T": null}}}, "structure": {"cell": {"a": 9.84, "c": 9.865}, "sites": [["La", "8g", 0.0693, 0.178, 0.3015], ["La", "8g", 0.0704, 0.3155, 0.9465], ["Sn", "2a", 0, 0, 0], ["Bi", "2c", 0, 0.5, 0.25], ["Bi", "8g", 0.1234, 0.2509, 0.6237]], "relaxed_in": "r²SCAN+rVV10", "starting_structure": "a calculated one from the Alexandria database"}, "ground_state": {"method": "r²SCAN+rVV10", "program": "dft", "energy_above_hull_meV_per_atom": 11, "magnetic_order": "ferromagnetic"}, "notes_on_the_results": {"notes": ["At Sn the calculation gives a contact hyperfine field of −9.0 T, counted as positive along the crystal's net spin moment.", "By Löwdin's projections in the DFT code, Sn's valence shell holds 1.38 s and 3.17 p electrons, of which the p orbital along the axis of Vzz holds 1.06 electrons, and the two across it 1.06 each on average. These counts move charge from anions to cations, so they compare only between sites with like neighbours, and to about 0.03 electron. In our tests an imbalance of under 0.2 electron followed the gradient poorly. In a few test crystals an s electron was worth about +3.6 mm/s of shift, and a p electron −0.4.", "The remaining notes are on the crystal's structure and ground state.", "DFT often gives a metal weak moments that the real one lacks, so this one's may not be real."]}, "run_times": {"this_property": ["r²SCAN+rVV10 single point with electric field gradients (14 atoms, 500 k-points, spin-polarised): 4.9 min on 16 vCPUs (Intel Xeon).", "r²SCAN+rVV10 single point with electric field gradients on a coarser k-mesh as a check (14 atoms, 192 k-points, spin-polarised): 3.9 min on 4 vCPUs (Intel Xeon).", "r²SCAN+rVV10 single point, 2 runs (14 atoms, 192 k-points, spin-polarised): 94 s to 2.5 min each on 16 vCPUs (AMD EPYC).", "Together these used 2.6 vCPU-hours."]}}